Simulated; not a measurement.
{"formula": "C30H48O2", "space_group": "P-1", "property": "relaxed structure and formation energy", "method": {"name": "r²SCAN+rVV10", "program": "dft", "known_error": "On molecular and organic crystals with hydrogen in our tests, none with a Hubbard U, it put 14 formation energies 0.1 eV per atom below their measured enthalpies, and made volumes 5% too small, on average. Its competing phases and elements may have used any of our builds. Put on one zero, their energies agreed within 0.13 meV per atom in nine of ten, but about one magnetic run in fifty ended in another state."}, "notes": ["The hull is built from a list of measured and predicted phases of these elements, in the same method. Most of those were relaxed by a learned potential and then loosely by DFT, which in a few left the potential's cell as it was.", "The formation energy leaves out zero-point energy, which matters with so much hydrogen.", "The cohesive energy is relative to free atoms, and not to free molecules.", "An organic compound can lie far above the hull and still keep, since its bonds change only over high barriers.", "The groups are judged by their atoms' distances, and leave out bonds to metals.", "A label such as C1 counts that element's sites, in the structure's order.", "The formation energy is relative to graphite, H₂ molecules and O₂ molecules.", "Our list of phases has no other structure of this formula, so none was compared.", "In a crystal of molecules, the gap in r²SCAN+rVV10 was typically 35 to 45% narrower than by G₀W₀ in our tests."], "structure": {"cell": {"a": 7.247, "b": 9.117, "c": 10.245, "alpha": 69.09, "beta": 77.16, "gamma": 89.85}, "sites": [["C", "2i", 0.0459, 0.2567, 0.0333], ["C", "2i", 0.0435, 0.1986, 0.5143], ["C", "2i", 0.0659, 0.9498, 0.0321], ["C", "2i", 0.0801, 0.6712, 0.5466], ["C", "2i", 0.0738, 0.7954, 0.0306], ["C", "2i", 0.1775, 0.1602, 0.0976], ["C", "2i", 0.1784, 0.2455, 0.5896], ["C", "2i", 0.1882, 0.0092, 0.0968], ["C", "2i", 0.2166, 0.718, 0.6211], ["C", "2i", 0.3012, 0.1153, 0.6519], ["C", "2i", 0.3342, 0.5854, 0.6874], ["C", "2i", 0.4103, 0.5018, 0.1744], ["C", "2i", 0.4418, 0.9652, 0.2155], ["C", "2i", 0.4377, 0.1657, 0.7246], ["C", "2i", 0.4699, 0.6312, 0.7633], ["H", "2i", 0.0108, 0.4339, 0.3771], ["H", "2i", 0.0467, 0.9073, 0.41], ["H", "2i", 0.0401, 0.3749, 0.0352], ["H", "2i", 0.0963, 0.28, 0.6762], ["H", "2i", 0.1247, 0.1644, 0.427], ["H", "2i", 0.1363, 0.7576, 0.7047], ["H", "2i", 0.1599, 0.6363, 0.4594], ["H", "2i", 0.174, 0.7203, 0.0804], ["H", "2i", 0.2099, 0.011, 0.7291], ["H", "2i", 0.2698, 0.2056, 0.1465], ["H", "2i", 0.2391, 0.4827, 0.7639], ["H", "2i", 0.2699, 0.3507, 0.5139], ["H", "2i", 0.3116, 0.8203, 0.5441], ["H", "2i", 0.3115, 0.4672, 0.1218], ["H", "2i", 0.3271, 0.5388, 0.2585], ["H", "2i", 0.3581, 0.2008, 0.8112], ["H", "2i", 0.3618, 0.0026, 0.301], ["H", "2i", 0.3817, 0.079, 0.5657], ["H", "2i", 0.3882, 0.6676, 0.8488], ["H", "2i", 0.4154, 0.5462, 0.6036], ["H", "2i", 0.4372, 0.2649, 0.3133], ["H", "2i", 0.4695, 0.7312, 0.3528], ["H", "2i", 0.4703, 0.9321, 0.868], ["H", "2i", 0.4998, 0.6054, 0.0948], ["O", "2i", 0.3111, 0.9084, 0.1544]], "relaxed_in": "r²SCAN+rVV10", "before_relaxation": {"source": "a measured one from the Crystallography Open Database", "space_group": "P-1", "cell": {"a": 7.385, "b": 9.43, "c": 10.698, "alpha": 67.73, "beta": 78.41, "gamma": 88.39}, "sites": [["C", "2i", 0.0357, 0.2524, 0.0252], ["C", "2i", 0.0514, 0.1966, 0.5179], ["C", "2i", 0.0668, 0.9517, 0.0322], ["C", "2i", 0.0757, 0.6772, 0.5425], ["C", "2i", 0.0796, 0.8005, 0.0349], ["C", "2i", 0.1697, 0.1597, 0.0896], ["C", "2i", 0.18, 0.2398, 0.5947], ["C", "2i", 0.1856, 0.0133, 0.0934], ["C", "2i", 0.2038, 0.7192, 0.6208], ["C", "2i", 0.3065, 0.1131, 0.6562], ["C", "2i", 0.3282, 0.5921, 0.6834], ["C", "2i", 0.4157, 0.4938, 0.1807], ["C", "2i", 0.4383, 0.9687, 0.2119], ["C", "2i", 0.4389, 0.1598, 0.7286], ["C", "2i", 0.4573, 0.6337, 0.7606], ["H", "2i", 0.0001, 0.4154, 0.3946], ["H", "2i", 0.0243, 0.8958, 0.4184], ["H", "2i", 0.0253, 0.3526, 0.0235], ["H", "2i", 0.1048, 0.2654, 0.6691], ["H", "2i", 0.1266, 0.1718, 0.443], ["H", "2i", 0.1281, 0.7453, 0.6946], ["H", "2i", 0.1515, 0.6531, 0.4674], ["H", "2i", 0.1674, 0.7364, 0.0779], ["H", "2i", 0.2303, 0.0223, 0.7226], ["H", "2i", 0.248, 0.1985, 0.1298], ["H", "2i", 0.2505, 0.501, 0.7473], ["H", "2i", 0.2564, 0.3317, 0.5308], ["H", "2i", 0.2814, 0.8107, 0.5573], ["H", "2i", 0.3355, 0.4604, 0.1345], ["H", "2i", 0.3409, 0.5176, 0.2551], ["H", "2i", 0.3672, 0.1875, 0.8029], ["H", "2i", 0.3697, 0.0003, 0.2847], ["H", "2i", 0.3789, 0.085, 0.5824], ["H", "2i", 0.3827, 0.6574, 0.8364], ["H", "2i", 0.4031, 0.5655, 0.6096], ["H", "2i", 0.4669, 0.2737, 0.3024], ["H", "2i", 0.484, 0.7498, 0.3376], ["H", "2i", 0.4864, 0.9425, 0.8589], ["H", "2i", 0.4897, 0.5846, 0.1152], ["O", "2i", 0.311, 0.9135, 0.152]]}}, "values": {"formation_energy_eV_per_atom": -0.176, "energy_above_hull_meV_per_atom": 81, "cohesive_energy_eV_per_atom": 4.54, "band_gap_eV": 3.15, "gap_is_direct": false, "least_direct_gap_eV": 3.17, "density_g_per_cm3": 1.19, "volume_Å3_per_atom": 7.68, "magnetic_order": "none", "covalent_groups_of_non_metals_per_formula_unit": {"C30H48O2": 1}, "dimensions_of_bonding": 0, "is_polar": false, "nearest_neighbours_Å": {"C–H": 1.08, "C–O": 1.35, "C–C": 1.37}, "neighbours": {"C1, C5 and C6": "1 H at 1.08 to 1.09 Å and 2 C at 1.37 to 1.41 Å (C–C–C 120 to 122°)", "C2, C4, C7, C9, C10, C11, C14 and C15": "2 H at 1.09 to 1.10 Å (106 to 107° apart) and 2 C at 1.51 to 1.52 Å (C–C–C 111 to 113°)", "C3": "3 C (1 at 1.41, 1 at 1.42 and 1 at 1.43 Å)", "C8": "1 O at 1.35 Å and 2 C at 1.38 and 1.43 Å", "C12": "3 H at 1.09 Å and 1 C at 1.52 Å", "C13": "2 H at 1.10 Å (108° apart), 1 O at 1.43 Å and 1 C at 1.51 Å (O–C–C 109°)", "H1, H2, H3, H4, H5, H6, H7, H8, H9, H10, H11, H12, H13, H14, H15, H16, H17, H18, H19, H20, H21, H22, H23 and H24": "1 C at 1.08 to 1.10 Å", "O": "2 C at 1.35 and 1.43 Å (117° apart)"}, "lowest_mixture_of_other_formulas": [{"formula": "CH4", "space_group": "I-43m", "share_of_atoms": 0.688, "formation_energy_eV_per_atom": -0.258, "structure_is_from": "the Materials Project"}, {"formula": "C", "share_of_atoms": 0.237}, {"formula": "H2O", "space_group": "R-3", "share_of_atoms": 0.075, "formation_energy_eV_per_atom": -1.067, "structure_is_from": "the Materials Project"}], "energy_above_that_mixture_meV_per_atom": 81}, "measured": ["Measured at 233 K: a = 7.385 Å, b = 9.430 Å, c = 10.698 Å, α = 67.73°, β = 78.41° and γ = 88.39° (Journal of Organic Chemistry, 2010; COD 4025809). The relaxed volume is 8.9% smaller. In the measured cell, the relaxed fractional coordinates put every atom but H within 0.15 Å of its measured place, and every H within 0.32 Å. A measured place of H is often rough, above all where it was found with X-rays, which hardly see H and put it too near the atom that it is bonded to."], "notes_on_the_results": {"notes": ["DFT reaches this structure both by itself and after a learned potential has taken the relaxation's first steps. No distortion of lower symmetry was looked for, except any that an order of spins or orbitals brings, so the crystal may be unstable against one.", "Its volume ends 9% smaller than in the measured structure from which it began. The calculation leaves out thermal and zero-point expansion.", "The strongest bonds, judged by their lengths, form separate C₃₀H₄₈O₂ groups, and the shortest contact between those is H–H at 2.25 Å. Between atoms other than H it is C–C at 3.53 Å.", "No moments survive from a start with parallel spins.", "The band gap is indirect, from the zone-boundary point k = (0.5, −0.5, 0) to the zone-boundary point k = (0.5, 0.5, 0.5). The least direct gap lies at the zone-boundary point k = (0.5, 0.5, 0.5). Here k is in the reciprocal axes of the conventional cell."]}, "run_times": {"relaxation_and_ground_state": ["The learned potential PET-MAD, first guess at the structure, which DFT may not use (80 atoms): 1.8 min on 4 vCPUs (AMD EPYC).", "r²SCAN+rVV10 single point, 2 runs (80 atoms, 18 k-points, spin-polarised): 14 to 86 s each on 16 vCPUs.", "r²SCAN+rVV10 relaxation, 5 runs (80 atoms): from 14 s (12 k-points, 7 steps) to 26 s (18 k-points, 11 steps) on 16 vCPUs, summing to 95 s.", "r²SCAN+rVV10 single point with band energies, 3 runs (80 atoms, 18 k-points): from 12 s (bands at 15 k-points) to 44 s (bands at 78 k-points) on 16 vCPUs, summing to 80 s.", "Together these used 80 vCPU-minutes."]}}